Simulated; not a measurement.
{"formula": "Sc2Br2Cl", "space_group": "C2/m", "property": "refractive index and optical absorption", "method": {"name": "r²SCAN+rVV10 by independent particles, moved to HSE06's gap, without excitons, local fields, phonons or spin–orbit coupling", "program": "dft", "known_error": "In our tests on 54 crystals with direct gaps over 1.2 eV, it missed the refractive index measured below the gap by 3% on average, while Abbe numbers were about a quarter too high, and absorption near the edge was often only half the measured."}, "notes": ["Local fields would lower the index and the absorption most for light polarised perpendicular to its chains.", "The onsets share the error of HSE06's gap. In our tests on 150 semiconductors to which it gave 1 to 4 eV, HSE06 missed the measured gap by 0.3 eV on average, and was up to about 1 eV too narrow in ionic ones."], "caution": "The crystal's structure or ground state is in some doubt; see the notes after the results.", "structure": {"cell": {"a": 15.451, "b": 3.609, "c": 9.817, "beta": 102.91}, "sites": [["Sc", "4i", 0.0717, 0, 0.2361], ["Sc", "4i", 0.4118, 0, 0.0397], ["Br", "4i", 0.0968, 0, 0.7506], ["Br", "4i", 0.3637, 0, 0.5714], ["Cl", "4i", 0.1942, 0, 0.1066]], "relaxed_in": "r²SCAN+rVV10", "starting_structure": "a calculated one from the Open Quantum Materials Database"}, "values": {"refractive_index_at_long_wavelengths": 2.62, "electronic_permittivity": 6.89, "refractive_index_at_589_nm": 1.76, "refractive_index_at_589_nm_by_polarisation": {"along b": 1.73, "nearly perpendicular to the ab plane": 1.61, "at 5° from a": 1.99}, "birefringence_at_long_wavelengths": 0.104, "birefringence_at_589_nm": 0.383, "abbe_number": null, "onset_of_direct_absorption_at_1_per_μm_eV": 1.27, "onset_above_band_gap_eV": 0.06, "onset_of_direct_absorption_at_10_per_μm_eV": 1.52, "direct_absorption_at_589_nm_per_μm": 26, "efficiency_of_an_ideal_solar_cell_0.5_μm_thick_by_direct_absorption_percent": 30.7}, "ground_state": {"method": "r²SCAN+rVV10", "program": "dft", "energy_above_hull_meV_per_atom": 2, "magnetic_order": "none"}, "notes_on_the_results": {"notes": ["Every transition is moved up by 0.34 eV, which makes the least direct gap 1.27 eV, as in HSE06. The band gap in HSE06 is 1.21 eV, and without phonons nothing is absorbed between the two.", "The transition across r²SCAN+rVV10's least direct gap, at Γ, is weak: its Kane energy 2|p|²/m is 0.22 eV, as a mean over polarisations. No transition at that point up to 3.0 eV higher has a mean Kane energy of 1 eV.", "Some polarisation reaches 1 per μm at 1.27 eV, and at 1.57 eV all of them do, a spread of 0.30 eV. The first polarisation lies at 9° from a and the last along b, 90° apart.", "Up to 8 eV, the mean ε₂, smoothed by 0.1 eV, has 5 peaks, of which the lowest in energy and the most prominent are 10 at 1.8 eV, 3.0 at 4.0 eV, 3.6 at 4.6 eV and 4.3 at 7.3 eV.", "Light of 589 nm lies above the direct gap, so the index there is the real part of a complex one, which we haven't tested and which can change fast with the wavelength. The mean index doesn't rise from 656 nm to 486, where it is 2.64 and 2.14, so it has no Abbe number.", "Sunlight (AM1.5G) offers 39.4 mA/cm² above the band gap of 1.21 eV, of which a film 500 nm thick on a mirror, with no reflection at its front, absorbs 36.4 by direct transitions. With only the radiative loss of a perfect absorber with that gap, a film's efficiency would be 30.7%.", "The remaining notes are on the crystal's structure and ground state.", "At its size, the gap in r²SCAN+rVV10 is typically 20 to 40% too narrow, by our tests, and can be under half the real one."]}, "run_times": {"this_property": ["HSE06 single point with band energies (10 atoms, 60 k-points, bands at 5 k-points): 18 s on 16 vCPUs (AMD EPYC).", "r²SCAN+rVV10 single point with independent-particle optics (10 atoms, 120 k-points, 60-point k-mesh for the optics, 112 bands, k·p interpolation between the k-points): 2.5 min on 4 vCPUs (Intel Xeon).", "r²SCAN+rVV10 single point with independent-particle optics (10 atoms, 120 k-points, 1 k-point for the optics, 36 empty bands): 44 s on 4 vCPUs (Intel Xeon).", "Together these used 18 vCPU-minutes."]}}